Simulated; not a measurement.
{"formula": "CoNi7Si8", "space_group": "P-1", "property": "vacancy", "of": {"defect": "Ni vacancy", "site": ["Ni", "2i", 0.2856, 0.5969, 0.3752], "charge": 0}, "method": {"name": "r²SCAN supercell, relaxed in a fixed cell", "program": "dft", "known_error": "In 25 pure metals the vacancy's energy was 0.3 eV from the measured one on average and up to 1.1 eV off; no alloy or metallic compound was checked, and of magnetic compounds only two oxides, whose O vacancies were 0.3 and 0.9 eV too high."}, "notes": ["It is in a supercell of 64 atoms that repeats every 8.7 Å.", "In the compound the chemical potential of Ni is at most its element's, and wherever it is lower, the vacancy costs less by as much.", "An element's sites are numbered in the order in which the structure lists them.", "The remaining notes are on the crystal's structure and ground state.", "r²SCAN puts the magnetic metals Cr, Fe and Co too low in energy beside many of their compounds, so one that has been made can seem unstable, most of all where that element is among its competing phases."], "values": {"formation_energy_with_its_atom_put_in_its_element_eV": 2.08, "the_same_with_no_atom_moved_eV": 2.33, "element_as": "ferromagnetic fcc Ni (space group Fm-3m)", "change_of_net_moment_muB": 0.0}, "structure": {"cell": {"a": 7.584, "b": 7.594, "c": 8.358, "alpha": 114.41, "beta": 114.36, "gamma": 95.2}, "sites": [["Co", "2i", 0.0947, 0.2865, 0.374], ["Ni", "2i", 0.0367, 0.3459, 0.8735], ["Ni", "2i", 0.1533, 0.9639, 0.1242], ["Ni", "2i", 0.2126, 0.9029, 0.6225], ["Ni", "2i", 0.2856, 0.5969, 0.3752], ["Ni", "2i", 0.3476, 0.5366, 0.8774], ["Ni", "2i", 0.4047, 0.2145, 0.6269], ["Ni", "2i", 0.4658, 0.1552, 0.1263], ["Si", "2i", 0.0152, 0.4361, 0.6228], ["Si", "2i", 0.0686, 0.9912, 0.3747], ["Si", "2i", 0.1823, 0.265, 0.1284], ["Si", "2i", 0.2335, 0.8173, 0.873], ["Si", "2i", 0.262, 0.6828, 0.1252], ["Si", "2i", 0.3176, 0.2359, 0.8755], ["Si", "2i", 0.4259, 0.51, 0.6218], ["Si", "2i", 0.4865, 0.0684, 0.3751]], "relaxed_in": "r²SCAN", "starting_structure": "an ordered model of a disordered alloy, made by putting other elements into a structure from the Materials Project or the Crystallography Open Database and relaxing it with the learned potential PET-OMat"}, "ground_state": {"method": "r²SCAN", "program": "dft", "energy_above_hull_meV_per_atom": 2, "magnetic_order": "none"}, "notes_on_the_results": {"notes": ["Of the sites that DFT relaxed, the cheapest is Ni4.", "Relaxing moves the nearest atoms: 6 Si by 0.02 to 0.15 Å inwards; 1 Co by 0.04 Å outwards; 3 Ni by 0.02 Å outwards on average.", "A learned potential (PET-OMat) gave DFT its first guesses, and found no other low minimum by pushing the atoms around this vacancy. Also relaxed: Ni2, 0.01 eV higher (its largest move is Si's 0.14 Å); Ni6, 0.02 eV higher (its largest move is Si's 0.17 Å); Ni5, 0.04 eV higher (its largest move is Si's 0.14 Å); Ni3, 0.06 eV higher; Ni1, 0.07 eV higher; Ni7, 0.10 eV higher."]}, "run_times": {"this_property": ["The learned potential PET-OMat, relaxations of a supercell with a vacancy (63 atoms, 7 defect positions): 4.0 min on 16 vCPUs (Intel Xeon).", "r²SCAN relaxation in a fixed cell, 7 runs (24 k-points): from 49 s to 4.8 min (both of those: 63 atoms, 4 steps) on 16 vCPUs, summing to 13 min.", "r²SCAN relaxation in a fixed cell (63 atoms, 24 k-points, 4 steps): 5 s on one H100 GPU.", "r²SCAN single point, 14 runs (63 atoms): from 38 s (24 k-points) to 6.7 min (200 k-points) on 16 vCPUs, summing to 42 min.", "r²SCAN single point, 7 runs: from 5 s (63 atoms, 24 k-points, spin-polarised) to 11 s (63 atoms, 200 k-points) on one H100 GPU, summing to 51 s.", "r²SCAN single point, 9 runs: from 32 s (32 atoms, 48 k-points) to 13 min (63 atoms, 24 k-points, spin-polarised) on 4 vCPUs, summing to 41 min.", "Together these used 18 vCPU-hours and 56 s of an H100.", "Its runs, timed or not, include those on the perfect crystal, but not any shared ones behind its element's energy."]}}